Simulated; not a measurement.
{"series": "On bare NiO(100), one Ni atom takes one CH₃COO after another", "what_changes": "their number", "about": "These values are gathered from the members' own records, and the series may have further members that aren't given here. A pair of members is compared in the methods that have both. The methods disagree on it if two put it in opposite orders, each by more than any stated margin, and it's otherwise too close to tell if one is within that margin. Signs are counted likewise. A percentage is null where the mean size is within the margin. Agreement between methods doesn't show that they're right.", "quantities": [{"quantity": "the energy to take up the last ligand from its acid, in eV", "methods_and_checks": ["A model of a step in thermal atomic layer etching. Materials and reagents are varied systematically, so this pair needn't be a known or workable etch. Each value is the energy of its equation's right side less the left, so a large positive one is a very unfavourable step. What isn't in square brackets is a gas. Each gas is the one written molecule, though some would condense or form dimers, as those of Al and Ga do strongly. Plane-wave PAW DFT, with no zero-point terms. Learned potentials proposed the structures, r²SCAN+rVV10 converged them, and any other method is a single point on those. RPBE has no dispersion term, so can put a state that dispersion binds, as it does a large adsorbed molecule, far too high. This sort missed our check against whether acetylacetone etches oxide powders continuously, a little or not at all, which tests only an order. Over 9 cases, the energy of an atom's whole removal from one flat face in r²SCAN+rVV10 put 7 of 20 like pairs (35%) in the measured order, where the mark was 75% and chance gives 50%. So these energies alone don't tell which oxides an acid etches. No other acid was tested. Split afterwards, 4 of 6 pairs of one valence were right, but only 3 of the other 14. The likely reason is that these energies lack the entropy of the gas that is used up, and so favour a metal that takes more ligands. With two or more ligands on the atom, one search alone can miss a far lower form. "], "members": [{"member": "1", "note": "[surface] + CH₃COOH → [Ni with 1 CH₃COO, 1 H]. HSE06-D3(BJ) is less sure here.", "r²SCAN+rVV10": -1.45, "HSE06-D3(BJ)": -1.32, "rev-vdW-DF2": -1.25, "RPBE": -0.47, "ωB97M-V": -1.35}, {"member": "2", "note": "[Ni with 1 CH₃COO, 1 H] + CH₃COOH → [Ni with 2 CH₃COO, 2 H]. With 2 CH₃COO, a form with a ligand on a neighbouring atom may lie lower. HSE06-D3(BJ) is less sure here. Its own record lists a doubt.", "r²SCAN+rVV10": -0.97, "HSE06-D3(BJ)": -0.83, "rev-vdW-DF2": -0.72, "RPBE": 0.21, "ωB97M-V": -0.8}], "agreement": {"margin": 0.03, "all methods but RPBE": {"on_each_member's_sign": {"agree": 2, "disagree": 0}, "on_each_pair's_order": {"agree": 1, "disagree": 0}}, "all methods": {"on_each_member's_sign": {"agree": 1, "disagree": 1}, "on_each_pair's_order": {"agree": 1, "disagree": 0}}, "HSE06-D3(BJ) against r²SCAN+rVV10": {"on_each_member's_sign": {"agree": 2, "disagree": 0}, "on_each_pair's_order": {"agree": 1, "disagree": 0}, "mean_difference": 0.135, "mean_absolute_difference_as_percent_of_the_mean_size": 11.2, "mean_absolute_difference_in_changes_between_members_as_percent_of_their_mean_size": 2.1}, "rev-vdW-DF2 against r²SCAN+rVV10": {"on_each_member's_sign": {"agree": 2, "disagree": 0}, "on_each_pair's_order": {"agree": 1, "disagree": 0}, "mean_difference": 0.225, "mean_absolute_difference_as_percent_of_the_mean_size": 18.6, "mean_absolute_difference_in_changes_between_members_as_percent_of_their_mean_size": 10.4}, "ωB97M-V against r²SCAN+rVV10": {"on_each_member's_sign": {"agree": 2, "disagree": 0}, "on_each_pair's_order": {"agree": 1, "disagree": 0}, "mean_difference": 0.135, "mean_absolute_difference_as_percent_of_the_mean_size": 11.2, "mean_absolute_difference_in_changes_between_members_as_percent_of_their_mean_size": 14.6}, "RPBE against r²SCAN+rVV10": {"on_each_member's_sign": {"agree": 1, "disagree": 1}, "on_each_pair's_order": {"agree": 1, "disagree": 0}, "mean_difference": 1.08, "mean_absolute_difference_as_percent_of_the_mean_size": 89.3, "mean_absolute_difference_in_changes_between_members_as_percent_of_their_mean_size": 41.7}}}]}